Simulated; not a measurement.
{"formula": "RaCuSi2O6", "space_group": "I4/mmm", "property": "relaxed structure and formation energy", "method": {"name": "r²SCAN+U (U = 3 eV on Cu)", "program": "dft", "known_error": "On oxides, oxysalts and halides of mono- and divalent Cu in our tests, each left out of the fit of its elements' energies, it missed measured formation enthalpies by 0.02 eV per atom on average."}, "notes": ["A learned potential took the relaxation's first steps, and DFT finished it. No distortion of lower symmetry was looked for, except any that an order of spins or orbitals brings, so the crystal may be unstable against one.", "The values with spin–orbit coupling rest on a further run, with no atom moved and the spins started along c. All the others leave it out.", "The hull is built from a list of measured and predicted phases of these elements, in the same method. Most of those were relaxed by a learned potential and then loosely by DFT, which in a few left the potential's cell as it was.", "The energies of the metals with a U, and of O₂, F₂ and Cl₂, each have a shift that is fitted to measured formation enthalpies.", "A label such as O1 counts that element's sites, in the structure's order.", "The formation energy is relative to bcc Ra, Cu's fitted energy, diamond Si and O₂'s fitted energy.", "Nearly all the compounds of Ra from which the hull is built are copies of like elements' compounds, so a missing competing phase is likelier than usual.", "Radium has no stable isotope, so this crystal is radioactive.", "In our tests on ten oxides and oxychlorides of divalent Cu, the gap in r²SCAN with a U missed measured ones by 0.4 eV on average, and was from 1.0 too narrow to 0.4 too wide.", "r²SCAN+U can choose the wrong magnetic order, or give one to a crystal that really has none."], "caution": "Some of these results are doubtful; see the notes after them.", "structure": {"cell": {"a": 7.154, "c": 11.233}, "sites": [["Ra", "4d", 0, 0.5, 0.25], ["Cu", "4e", 0, 0, 0.3795], ["Si", "8h", 0.2257, 0.2257, 0], ["O", "8i", 0.263, 0, 0], ["O", "16m", 0.1915, 0.1915, 0.3778]], "relaxed_in": "r²SCAN+U (U = 3 eV on Cu)", "before_relaxation": {"source": "a guess, made by putting other elements into another crystal's structure, with its cell estimated from like compounds, by learned potentials and a fit to DFT's volumes", "space_group": "I4/mmm", "cell": {"a": 7.181, "c": 11.255}, "sites": [["Ra", "4d", 0, 0.5, 0.25], ["Cu", "4e", 0, 0, 0.3792], ["Si", "8h", 0.2254, 0.2254, 0], ["O", "8i", 0.2647, 0, 0], ["O", "16m", 0.1936, 0.1936, 0.377]]}}, "values": {"formation_energy_eV_per_atom": -2.761, "energy_above_hull_meV_per_atom": 0, "band_gap_eV": 2.58, "gap_is_direct": false, "least_direct_gap_eV": 2.63, "density_g_per_cm3": 5.1, "volume_Å3_per_atom": 14.37, "magnetic_order": "antiferromagnetic", "kind_of_order_is_decided_in_this_method": true, "net_moment_μB_per_formula_unit": 0.0, "formation_energy_with_spin_orbit_eV_per_atom": -2.759, "band_gap_with_spin_orbit_eV": 2.58, "dimensions_of_bonding": 3, "is_polar": false, "nearest_neighbours_Å": {"Si–O": 1.61, "Cu–O": 1.94, "Ra–O": 2.97}, "neighbours": {"Ra": "12 O (8 at 2.97 and 4 at 3.28 Å)", "Cu": "4 O at 1.94 Å and 1 Cu at 2.71 Å [CuO₄ square]", "Si": "4 O (2 at 1.61 and 2 at 1.64 Å) [SiO₄ tetrahedron, angles 108 to 117°]", "O1": "2 Si at 1.64 Å (161° apart) and 2 Ra at 3.28 Å", "O2": "1 Si at 1.61 Å, 1 Cu at 1.94 Å (Si–O–Cu 121°) and 2 Ra at 2.97 Å"}, "shortest_distances_of_other_pairs_Å": {"Cu–Si": 3.09, "Si–Si": 3.23, "Ra–Si": 3.79, "Ra–Cu": 3.86}, "lowest_mixture_of_other_formulas": [{"formula": "RaCu2Si2O7", "space_group": "Pnma", "share_of_atoms": 0.6, "formation_energy_eV_per_atom": -2.437, "structure_is_by_analogy": true}, {"formula": "RaSi2O5", "space_group": "Pnma", "share_of_atoms": 0.4, "formation_energy_eV_per_atom": -3.238, "structure_is_by_analogy": true}], "energy_above_that_mixture_meV_per_atom": -3}, "notes_on_the_results": {"notes": ["Through its 12 O, Ra shares edges with 6 Ra, 4 Cu and 8 Si. Through its 4 O, Cu shares edges with 4 Ra, and corners with 4 Si. Through its 4 O, Si shares edges with 4 Ra, and corners with 2 Cu and 2 Si (Si–O–Si 161°).", "Another structure of this formula, one built by analogy with a form of BaCuSi₂O₆, in space group I4_1/acd, lies 2 meV per atom below the crystal, which counts as a tie, and has nearly the same volume.", "Occupations of the d shells' natural orbitals, out of 1 for each spin, with U = 3 eV on Cu: Cu, majority 1.00 × 3, 0.99, 0.98 and minority 1.00 × 3, 0.97, 0.35.", "The electrons with a U may settle in several states, and this is the lowest that a search found in this cell.", "The band gap is indirect, from a point near k = (0.5, 0, 0) to the zone-boundary point k = (0, 0, 1). The least direct gap lies at a point near k = (0.5, 0, 0). Here k is in the reciprocal axes of the conventional cell."]}, "run_times": {"relaxation_and_ground_state": ["The learned potential PET-MAD, first guess at the structure, which DFT may not use (20 atoms): 23 s on 4 vCPUs (Intel Xeon).", "r²SCAN+U single point, 10 runs: from 19 s (20 atoms, 32 k-points, light settings) to 73 s (40 atoms, 16 k-points, spin-polarised, light settings) on 4 vCPUs (Intel Xeon), summing to 8.1 min.", "r²SCAN+U single point, 6 runs (spin-polarised): from 12 s (20 atoms, 128 k-points) to 64 s (40 atoms, 32 k-points, light settings) on 16 vCPUs, summing to 3.7 min.", "r²SCAN+U search for the lowest filling of the orbitals, 2 runs (20 atoms, 2×2×2 k-mesh, spin-polarised, light settings): 22 to 67 s each on 4 vCPUs (Intel Xeon).", "r²SCAN+U relaxation (20 atoms, 32 k-points, spin-polarised, 7 steps): 89 s on 16 vCPUs (Intel Xeon).", "r²SCAN+U single point with band energies, 3 runs (20 atoms, 128 k-points, spin-polarised): from 57 s (bands at 26 k-points) to 81 s (bands at 43 k-points) on 16 vCPUs (Intel Xeon), summing to 3.4 min.", "r²SCAN+U single point with band energies (20 atoms, 3×3×3 k-mesh, bands at 9 k-points, spin-polarised): 1.9 min on 4 vCPUs (Intel Xeon).", "r²SCAN+U+SOC single point with band energies (20 atoms, 3×3×3 k-mesh, bands at 9 k-points): 2.1 min on 16 vCPUs (Intel Xeon).", "Together these used 3.6 vCPU-hours."]}}